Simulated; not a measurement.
{"formula": "Sr4ZnIn2", "space_group": "R-3m", "property": "relaxed structure and formation energy", "method": {"name": "r²SCAN", "program": "dft", "known_error": "On alloys and other crystals with few anions or none in our tests, it missed measured formation enthalpies by 0.05 eV per atom and volumes by 1.5% on average. Its competing phases and elements may have used any of our builds. Put on one zero, their energies agreed within 0.13 meV per atom in nine of ten, but about one magnetic run in fifty ended in another state."}, "notes": ["A learned potential took the relaxation's first steps, and DFT finished it. No distortion of lower symmetry was looked for, except any that an order of spins or orbitals brings, so the crystal may be unstable against one.", "The hull is built from a list of measured and predicted phases of these elements, in the same method. Most of those were relaxed by a learned potential and then loosely by DFT, which in a few left the potential's cell as it was.", "The states at the Fermi level are averaged over about 0.1 eV.", "A label such as Sr1 counts that element's sites, in the structure's order.", "The formation energy is relative to fcc Sr (ferromagnetic in r²SCAN, unlike the real metal; the moments lower that metal by about 8 meV per Sr atom), hcp Zn and tetragonal In.", "Our list of phases has no other structure of this formula, so none was compared."], "caution": "Some of these results are doubtful; see the notes after them.", "values": {"formation_energy_eV_per_atom": -0.345, "energy_above_hull_meV_per_atom": 65, "cohesive_energy_eV_per_atom": 2.27, "band_gap_eV": 0.0, "states_at_fermi_level_per_eV_per_atom": 0.79, "unenhanced_sommerfeld_coefficient_mJ_per_K2_per_mol_of_atoms": 1.85, "density_g_per_cm3": 4.11, "volume_Å3_per_atom": 37.27, "magnetic_order": "ferromagnetic", "kind_of_order_is_decided_in_this_method": false, "net_moment_μB_per_formula_unit": 1.38, "dimensions_of_bonding": 3, "is_polar": false, "nearest_neighbours_Å": {"Sr–In": 3.44, "Sr–Zn": 3.44}, "neighbours": {"Sr1": "1 Zn at 3.44 Å, 4 In (3 at 3.46 and 1 at 3.55 Å) and 6 Sr (3 at 4.03 and 3 at 4.09 Å)", "Sr2": "4 In (1 at 3.44 and 3 at 3.50 Å), 3 Zn at 3.46 Å and 6 Sr (3 at 3.96 and 3 at 4.03 Å)", "Zn": "8 Sr (2 at 3.44 and 6 at 3.46 Å) [cube]", "In": "8 Sr at 3.44 to 3.55 Å"}, "lowest_mixture_of_other_formulas": [{"formula": "Sr3In2", "space_group": "C2/c", "share_of_atoms": 0.543, "formation_energy_eV_per_atom": -0.484, "structure_is_by_analogy": true}, {"formula": "Sr28In11", "space_group": "Imm2", "share_of_atoms": 0.242, "formation_energy_eV_per_atom": -0.388, "structure_is_from": "the Materials Project"}, {"formula": "SrZn2", "space_group": "Imma", "share_of_atoms": 0.214, "formation_energy_eV_per_atom": -0.246, "structure_is_from": "the Materials Project"}], "energy_above_that_mixture_meV_per_atom": 65}, "structure": {"cell": {"a": 5.685, "c": 27.97}, "sites": [["Sr", "6c", 0, 0, 0.1229], ["Sr", "6c", 0, 0, 0.3729], ["Zn", "3a", 0, 0, 0], ["In", "6c", 0, 0, 0.25]], "relaxed_in": "r²SCAN", "before_relaxation": {"source": "a calculated one from the Alexandria database", "space_group": "R-3m", "cell": {"a": 5.691, "c": 28.104}, "sites": [["Sr", "6c", 0, 0, 0.1235], ["Sr", "6c", 0, 0, 0.3735], ["Zn", "3a", 0, 0, 0], ["In", "6c", 0, 0, 0.2509]]}}, "notes_on_the_results": {"notes": ["The magnetic order is undecided, since the lowest states are too close to rank with confidence. DFT often gives a metal weak moments that the real one lacks, so this one's may not be real."]}, "run_times": {"relaxation_and_ground_state": ["The learned potential PET-MAD, first guess at the structure, which DFT may not use (7 atoms): 18 s on 4 vCPUs (AMD EPYC).", "r²SCAN single point, 6 runs (7 atoms): from 6 s (108 k-points, light settings) to 19 s (108 k-points, spin-polarised, light settings) on 4 vCPUs (AMD EPYC), summing to 73 s.", "r²SCAN single point, 6 runs (14 atoms, spin-polarised, light settings): from 10 s (98 k-points) to 15 s (54 k-points) on 16 vCPUs (AMD EPYC), summing to 73 s.", "r²SCAN relaxation, 4 runs (spin-polarised): from 14 s (7 atoms, 196 k-points, 5 steps) to 77 s (14 atoms, 196 k-points, 3 steps) on 16 vCPUs (AMD EPYC), summing to 2.7 min.", "r²SCAN single point with band energies (7 atoms, 392 k-points, bands at 98 k-points, spin-polarised): 24 s on 16 vCPUs (AMD EPYC).", "Together these used 75 vCPU-minutes."]}}